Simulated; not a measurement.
{"formula": "Gd2GeO5", "space_group": "P2_1/c", "property": "phonon spectrum", "method": {"name": "harmonic phonons by finite displacements in r²SCAN", "program": "The DFT code for the forces and phonopy 4.13 for the interpolation, with our own scripts for the force constants and sums", "known_error": "In our tests of r²SCAN on magnetic insulators, mostly with a U, the highest optical frequency at Γ, without any longitudinal shift, was typically 1% from the measured one and at worst 35% (17 crystals), and the entropy, which lacks the spins' part, up to 22% too low (4)."}, "notes": ["The force constants are from frozen waves at 8 distinct wavevectors, on a superlattice that is at least 13 Å across.", "The LO–TO splitting is from Born charges and ε∞ found by perturbation theory with PBEsol, on the crystal as relaxed in PBEsol, so the longitudinal modes and the highest frequency are less sure than the rest.", "The optical frequencies at Γ are without the shift of the longitudinal modes.", "The sums over the modes are given whether or not the crystal survives to each temperature, and leave out anharmonicity, thermal expansion and the spins' part.", "An instability between the calculated wavevectors could be missed, as could a weak one to a uniform strain.", "The Debye temperature is that of a Debye spectrum with the same mean frequency, and can lie far from the usual one, which rests on the sound waves.", "The dispersion's lines are in the reciprocal axes of the conventional cell, and run from Γ up to the wave that doubles the primitive cell. A point with * is interpolated, which is least sure for the lowest branches, and can make a real mode imaginary. At ζ = 0 the longitudinal modes have their shift for that direction. Only the lowest and the highest modes are listed, and … stands for the rest.", "Wavevectors q are in the reciprocal axes of the conventional cell.", "The remaining notes are on the crystal's structure and ground state.", "The gap in r²SCAN is typically 20 to 30% too narrow, by our tests.", "r²SCAN can choose the wrong magnetic order, or give one to a crystal that really has none."], "caution": "The crystal's structure or ground state is in some doubt; see the notes after the results.", "values": {"has_imaginary_modes": false, "highest_frequency_cm-1": 863, "optical_frequencies_at_gamma_cm-1": [62, 71, 82, 86, 86, 88, 94, 95, 100, 105, 109, 112, 112, 119, 119, 129, 135, 138, 151, 153, 166, 169, 170, 175, 176, 176, 177, 188, 190, 197, 202, 206, 207, 212, 215, 221, 226, 232, 244, 245, 247, 255, 273, 274, 279, 283, 292, 298, 308, 319, 322, 331, 333, 334, 342, 347, 357, 371, 373, 373, 390, 394, 394, 398, 400, 414, 414, 437, 441, 452, 453, 457, 458, 495, 500, 518, 538, 670, 672, 674, 682, 715, 722, 724, 752, 775, 776, 789, 801, 819, 821, 834, 844], "highest_longitudinal_frequency_at_gamma_cm-1": 852, "frequencies_at_zone_boundary_cm-1": {"q = (1/2, 0, 0)": [27, 33, 59, 60, 72, 76, 85, 85, 86, 90, 94, 104, 106, 106, 110, 110, 119, 122, 135, 135, 136, 146, 155, 156, 162, 168, 171, 173, 184, 185, 191, 193, 193, 200, 214, 215, 215, 216, 225, 229, 233, 239, 239, 247, 256, 274, 274, 283, 291, 292, 298, 307, 312, 328, 336, 337, 345, 354, 355, 363, 371, 385, 385, 387, 394, 396, 396, 404, 407, 433, 436, 447, 454, 454, 461, 493, 498, 514, 516, 538, 671, 672, 673, 682, 717, 728, 753, 760, 775, 776, 789, 805, 820, 832, 835, 843], "q = (1/2, 1/2, 0)": [50, 50, 69, 69, 83, 83, 89, 89, 102, 102, 105, 105, 112, 112, 120, 120, 124, 124, 134, 134, 148, 148, 149, 149, 170, 170, 173, 173, 182, 182, 185, 185, 196, 196, 203, 203, 210, 210, 226, 226, 232, 232, 255, 255, 270, 270, 274, 274, 290, 290, 314, 314, 322, 322, 335, 335, 341, 341, 354, 354, 362, 362, 378, 378, 384, 384, 406, 406, 422, 422, 431, 431, 480, 480, 486, 486, 497, 497, 533, 533, 668, 668, 686, 686, 712, 712, 737, 737, 779, 779, 799, 799, 820, 820, 863, 863], "q = (0, 1/2, 0)": [56, 56, 66, 66, 91, 91, 95, 95, 96, 96, 104, 104, 109, 109, 120, 120, 125, 125, 129, 129, 137, 137, 150, 150, 166, 166, 176, 176, 184, 184, 190, 190, 196, 196, 206, 206, 216, 216, 221, 221, 243, 243, 257, 257, 264, 264, 280, 280, 290, 290, 307, 307, 330, 330, 333, 333, 339, 339, 349, 349, 362, 362, 380, 380, 391, 391, 400, 400, 418, 418, 437, 437, 471, 471, 488, 488, 499, 499, 530, 530, 668, 668, 685, 685, 713, 713, 737, 737, 779, 779, 800, 800, 823, 823, 862, 862], "q = (0, 0, 1/2)": [59, 59, 67, 67, 88, 88, 92, 92, 95, 95, 102, 102, 110, 110, 117, 117, 122, 122, 128, 128, 142, 142, 150, 150, 154, 154, 166, 166, 186, 186, 190, 190, 199, 199, 213, 213, 215, 215, 229, 229, 240, 240, 252, 252, 263, 263, 265, 265, 303, 303, 309, 309, 323, 323, 329, 329, 344, 344, 352, 352, 362, 362, 379, 379, 395, 395, 413, 413, 422, 422, 429, 429, 459, 459, 473, 473, 513, 513, 523, 523, 684, 684, 696, 696, 737, 737, 748, 748, 772, 772, 791, 791, 820, 820, 839, 839], "q = (1/2, 0, 1/2)": [68, 68, 74, 74, 81, 81, 85, 85, 90, 90, 98, 98, 112, 112, 115, 115, 123, 123, 135, 135, 142, 142, 143, 143, 158, 158, 173, 173, 183, 183, 196, 196, 203, 203, 207, 207, 207, 207, 228, 228, 237, 237, 249, 249, 255, 255, 282, 282, 289, 289, 316, 316, 328, 328, 332, 332, 347, 347, 349, 349, 361, 361, 371, 371, 395, 395, 417, 417, 429, 429, 438, 438, 452, 452, 466, 466, 511, 511, 527, 527, 681, 681, 704, 704, 727, 727, 751, 751, 772, 772, 789, 789, 823, 823, 839, 839], "q = (0, 1/2, 1/2)": [75, 75, 76, 76, 83, 83, 85, 85, 103, 103, 106, 106, 109, 109, 118, 118, 130, 130, 138, 138, 153, 153, 153, 153, 162, 162, 168, 168, 182, 182, 186, 186, 201, 201, 205, 205, 222, 222, 223, 223, 245, 245, 249, 249, 265, 265, 267, 267, 294, 294, 310, 310, 326, 326, 329, 329, 339, 339, 341, 341, 371, 371, 376, 376, 392, 392, 401, 401, 422, 422, 423, 423, 471, 471, 486, 486, 513, 513, 517, 517, 686, 686, 695, 695, 724, 724, 739, 739, 779, 779, 786, 786, 823, 823, 853, 853], "q = (1/2, 1/2, 1/2)": [76, 76, 78, 78, 86, 86, 98, 98, 102, 102, 105, 105, 111, 111, 115, 115, 128, 128, 132, 132, 148, 148, 152, 152, 159, 159, 177, 177, 180, 180, 183, 183, 202, 202, 204, 204, 213, 213, 226, 226, 242, 242, 252, 252, 255, 255, 276, 276, 302, 302, 307, 307, 329, 329, 331, 331, 334, 334, 343, 343, 366, 366, 377, 377, 387, 387, 401, 401, 418, 418, 436, 436, 476, 476, 478, 478, 512, 512, 521, 521, 686, 686, 691, 691, 733, 733, 735, 735, 780, 780, 787, 787, 821, 821, 854, 854]}, "dispersion_cm-1": {"(ζ, 0, 0)": {"ζ = 0": [0, 0, 0, 62, 71, 82, 86, 86, 88, 94, 95, 100, 106, 109, 111, 112, 119, "…", 806, 819, 830, 834, 844], "ζ = 1/4*": [19, 22, 44, 60, 68, 82, 83, 84, 86, 95, 100, 101, 104, 106, 109, "…", 806, 820, 831, 835, 844], "ζ = 1/2": [27, 33, 59, 60, 72, 77, 85, 85, 86, 90, 94, 104, 106, 106, 110, "…", 805, 820, 832, 835, 843]}, "(0, ζ, 0)": {"ζ = 0": [0, 0, 0, 62, 71, 82, 86, 86, 89, 94, 95, 100, 105, 109, 111, 112, 119, 119, "…", 801, 821, 834, 844, 852], "ζ = 1/4*": [28, 37, 65, 72, 82, 86, 87, 91, 95, 96, 98, 99, 106, 107, 109, "…", 801, 819, 828, 853, 859], "ζ = 1/2": [56, 56, 66, 66, 91, 91, 95, 95, 96, 96, 104, 104, 109, 109, 120, 120, 125, 125, 129, 129, 137, 137, 150, 150, 166, 166, 176, 176, 184, 184, "…", 737, 737, 779, 779, 800, 800, 823, 823, 862, 862]}, "(0, 0, ζ)": {"ζ = 0": [0, 0, 0, 62, 71, 82, 86, 88, 88, 94, 95, 100, 105, 109, 111, 112, 119, "…", 802, 819, 825, 834, 844], "ζ = 1/4*": [31, 35, 62, 74, 79, 82, 85, 89, 94, 99, 100, 100, 102, 106, 112, 114, "…", 798, 820, 822, 836, 842], "ζ = 1/2": [59, 59, 67, 67, 88, 88, 92, 92, 95, 95, 102, 102, 110, 110, 117, 117, 122, 122, 128, 128, 142, 142, 150, 150, 154, 154, 166, 166, 186, 186, "…", 748, 748, 772, 772, 791, 791, 820, 820, 839, 839]}}, "density_of_states": {"bin_width_cm-1": 50, "percent_of_modes": [1, 10, 13, 11, 10, 7, 9, 8, 6, 5, 4, 0, 0, 4, 4, 4, 3, 1]}, "mean_frequency_cm-1": 339, "mean_frequency_by_element_cm-1": {"Gd": 135, "Ge": 303, "O": 427}, "debye_temperature_of_the_mean_frequency_K": 650, "widest_gap_cm-1": 129, "branch_groups": [{"branches": 80, "range_cm-1": [0, 539], "kinetic_energy_percent": {"O": 57, "Gd": 30, "Ge": 13}}, {"branches": 8, "range_cm-1": [668, 762], "kinetic_energy_percent": {"O": 87, "Ge": 13}}, {"branches": 4, "range_cm-1": [771, 808], "kinetic_energy_percent": {"O": 92}}, {"branches": 4, "range_cm-1": [819, 863], "kinetic_energy_percent": {"O": 88, "Ge": 11}}], "zero_point_energy_meV_per_atom": 63.0, "vibrational_free_energy_meV_per_atom": {"50 K": 63, "100 K": 61, "200 K": 50, "298 K": 31, "600 K": -63, "1000 K": -244}, "vibrational_entropy_J_per_K_mol_atoms": {"50 K": 1.7, "100 K": 6.0, "200 K": 14.8, "298 K": 21.9, "600 K": 37.0, "1000 K": 49.2}, "isochoric_heat_capacity_J_per_K_mol_atoms": {"50 K": 3.7, "100 K": 9.2, "200 K": 16.0, "298 K": 19.5, "600 K": 23.2, "1000 K": 24.3}, "isochoric_specific_heat_at_298_K_J_per_g_K": 0.334, "mean_on_site_force_constant_N_per_m": {"Gd": 213, "Ge": 587, "O": 215}, "rms_displacement_along_one_axis_at_298_K_Å": {"Gd": 0.07, "Ge": 0.066, "O": 0.09}, "rms_displacement_along_one_axis_at_0_K_Å": {"Gd": 0.031, "Ge": 0.034, "O": 0.058}, "rms_displacement_by_axis_at_298_K_Å": {"Gd": {"a": 0.071, "b": 0.068, "c": 0.069}, "Ge": {"a": 0.066, "b": 0.062, "c": 0.069}, "O": {"a": 0.092, "b": 0.084, "c": 0.091}}}, "structure": {"cell": {"a": 9.333, "b": 7.087, "c": 6.84, "beta": 105}, "sites": [["Gd", "4e", 0.0256, 0.1271, 0.2313], ["Gd", "4e", 0.3672, 0.1356, 0.0448], ["Ge", "4e", 0.3018, 0.5911, 0.0233], ["O", "4e", 0.1099, 0.6349, 0.9928], ["O", "4e", 0.1105, 0.1171, 0.9332], ["O", "4e", 0.2848, 0.0817, 0.3276], ["O", "4e", 0.3908, 0.7034, 0.4939], ["O", "4e", 0.3901, 0.0599, 0.7194]], "relaxed_in": "r²SCAN", "starting_structure": "a calculated one from the Materials Project"}, "ground_state": {"method": "r²SCAN", "program": "dft", "energy_above_hull_meV_per_atom": 0, "magnetic_order": "antiferromagnetic", "kind_of_order_is_decided_in_this_method": false}, "notes_on_the_results": {"notes": ["The zone's boundary is listed only where a wave doubles the cell. The softest mode there has 76% of its kinetic energy on Gd and 15% on O, and moves the atoms mostly along c.", "The forces are those of its calculated antiferromagnetic order at 0 K.", "The remaining notes are on the crystal's structure and ground state.", "The magnetic order is undecided, since the lowest states are too close to rank with confidence."]}, "run_times": {"this_property": ["r²SCAN single point, 217 runs (spin-polarised): from 27 s (32 atoms, 32 k-points) to 2.1 min (64 atoms, 16 k-points) on 16 vCPUs (AMD EPYC), summing to 4.6 h.", "PBEsol single point (32 atoms, 24 k-points, spin-polarised): 30 s on 4 vCPUs (AMD EPYC).", "PBEsol single point (32 atoms, 90 k-points, spin-polarised): 52 s on 16 vCPUs (AMD EPYC).", "PBEsol relaxation (32 atoms, 24 k-points, spin-polarised, 6 steps): 34 s on 16 vCPUs (AMD EPYC).", "PBEsol single point with band energies, 2 runs (32 atoms, 90 k-points, spin-polarised): 76 s (bands at 21 k-points) and 91 s (bands at 76 k-points) on 16 vCPUs (AMD EPYC).", "PBEsol DFPT permittivity and Born charges with their ground state (32 atoms, 24 k-points, 96-point k-mesh for the field's response in a reduced basis, spin-polarised): 7.7 min on 16 vCPUs (AMD EPYC).", "phonopy, phonon spectrum and thermal properties from given force constants (32 atoms): 11 s on 4 vCPUs (AMD EPYC).", "phonopy, phonon density of states from given force constants (32 atoms): 4 s on 4 vCPUs (AMD EPYC).", "phonopy, phonon dispersion from given force constants (32 atoms): 2 s on 4 vCPUs (AMD EPYC).", "Together these used 76 vCPU-hours."]}}